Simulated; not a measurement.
{"formula": "Sc2Hf3Al", "space_group": "Cmmm", "property": "orbital make-up of the electronic states", "method": {"name": "r²SCAN, with Löwdin's projections of the states", "program": "our DFT code", "known_error": "In our tests on 61 crystals, our DFT code and VASP agreed within 0.05 eV on a centre and 1 point on a share nine times in ten, but another choice of orbitals often changes a share by 10 to 60% of itself, and typically moves a centre by 0.1 eV, or by 0.3 for an early metal's d and 0.7 for a metal's p."}, "notes": ["Our DFT code projects the states on free atoms' orbitals, made orthogonal by Löwdin's method, and our own script averages over energy, so counts and shares are approximate.", "A shell's centre is the mean energy of the middle 80% of its filled states, over all its element's atoms, and its marks are the means around their 10% and 90% points. Its count includes its share of the bonds, so a formally empty shell has one too.", "Energies are from the Fermi level, and states are counted down to −17 eV. A shell may have gaps between its marks, so its centre is a mean and needn't be a level. Weight in a distant band can pull a mark far out, and the centre too.", "Densities of states are of both spins, and are converged to about 5%, except beside narrow peaks and in dips. Those at the Fermi level are averaged over about 0.1 eV, so beside a steep edge they take in its tail.", "The rest of the states lies in shells that aren't named, such as most elements' outer s, or in no orbital, as between the atoms. Most metals' empty p shells aren't projected on, so their neighbours' counts and shares take in part of that weight.", "The d shell of Sc is wide enough to take in part of the neighbours' states, so its weight in the filled states and at the Fermi level can be too high.", "These states are calculated without spin–orbit coupling, which would split Hf 5d."], "values": {"filled_shells": {"Sc 3d": {"electrons_per_atom": 1.8, "centre_eV": -1.21, "lower_mark_eV": -3.1, "upper_mark_eV": -0.2}, "Hf 5d": {"electrons_per_atom": 3.1, "centre_eV": -1.32, "lower_mark_eV": -3.3, "upper_mark_eV": -0.2}, "Al 3p": {"electrons_per_atom": 2.6, "centre_eV": -2.21, "lower_mark_eV": -4.4, "upper_mark_eV": -0.6}}, "states_at_the_fermi_level_per_eV_per_atom": 1.02, "mean_states_per_eV_per_atom_in_ranges_from_the_fermi_level": {"−1.5 to 0 eV": 1.09, "−0.3 to 0 eV": 1.14, "0 to 0.3 eV": 0.86, "0 to 1.5 eV": 1.04}, "shares_at_the_fermi_level_percent": {"Hf 5d": 59, "Sc 3d": 27, "Al 3p": 4, "the rest": 10}, "states_at_the_fermi_level_per_eV_per_atom_of_its_element": {"Sc 3d": 0.84, "Hf 5d": 1.21, "Al 3p": 0.23}}, "structure": {"cell": {"a": 4.397, "b": 13.16, "c": 4.43}, "sites": [["Sc", "4i", 0, 0.3389, 0], ["Hf", "2c", 0.5, 0, 0.5], ["Hf", "4j", 0, 0.1652, 0.5], ["Al", "2a", 0, 0, 0]], "relaxed_in": "r²SCAN", "starting_structure": "a calculated one from the Alexandria database"}, "ground_state": {"method": "r²SCAN", "program": "our DFT code", "energy_above_hull_meV_per_atom": 101, "magnetic_order": "none"}, "notes_on_the_results": {"notes": ["Within 1.5 eV of the Fermi level the density of states, per eV and atom and averaged over about 0.1 eV, is highest (1.37) at +1.05 eV. Within 1.5 eV of the Fermi level it is lowest (0.71) at −0.90 eV."]}, "run_times": {"this_property": ["Our DFT code, r²SCAN single point with density of states (6 atoms, 648 k-points, 3,840-point k-mesh for the density of states): 23 s on 16 vCPUs (AMD EPYC)."]}}